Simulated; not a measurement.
{"formula": "SnO2", "space_group": "P4_2/mnm", "property": "the elastic constants, and the bulk, shear and Young's moduli", "method": {"name": "small strains, starting from the crystal as relaxed in vdW-DF-cx", "program": "VASP 6.6.1", "run_in": "vdW-DF-cx", "as_run": ["VASP strained the relaxed crystal, in vdW-DF-cx."], "in_general": "The cell is strained slightly along each independent direction, its atoms are relaxed, and the elastic constants are read from the stresses, in the ground state's own method and magnetic order. The moduli are Hill's means for a dense polycrystal at 0 K. They say how a perfect crystal gives at first, and nothing of when it yields or breaks. Our DFT code, VASP or ABINIT gives the forces and stresses, and our own scripts fit the constants to them. Outside our DFT code they also relax the atoms, and they correct VASP's stress for its cutoff."}, "notes": ["VASP strained the relaxed crystal, in vdW-DF-cx."], "caution": "Some of these results are doubtful; see the notes after them.", "structure": {"cell": {"a": 4.773, "c": 3.22}, "sites": [["Sn", "2a", 0, 0, 0], ["O", "4f", 0.3061, 0.3061, 0]], "relaxed_in": "vdW-DF-cx", "starting_structure": "a measured one from the Crystallography Open Database"}, "values": {"bulk_modulus_in_GPa": 190, "shear_modulus_in_GPa": 87, "Young's_modulus_in_GPa": 226}, "notes_on_the_results": {"notes": ["Elastic constants in GPa (atoms relaxed under strains of about 1%, x along a and y in the plane of a and b): C₁₁ = 227, C₁₂ = 163, C₁₃ = 141, C₃₃ = 398, C₄₄ = 89.4, C₆₆ = 192.", "A polycrystal, by Hill's mean: bulk modulus 190 GPa, shear modulus 86.9 GPa, Young's modulus 226 GPa, Poisson's ratio 0.30. The crystal is so anisotropic that the mean is only a rough guide, since Reuss's and Voigt's bounds put the shear modulus between 72.5 and 101 GPa."]}, "run_times": {"this_calculation": ["The learned potential PET-OMat, finite-difference Hessian to precondition DFT's relaxation, 4 runs (6 atoms): 8 to 9 s each on 4 vCPUs (AMD EPYC), summing to 34 s.", "VASP, vdW-DF-cx relaxation in a fixed cell for the elastic constants, 4 runs (6 atoms, 648 k-points): from 1.9 min (2 steps) to 7.5 min (4 steps) on 16 vCPUs (AMD EPYC), summing to 17 min.", "Together these used 4.6 vCPU-hours."]}}